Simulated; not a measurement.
{"formula": "Rh2PtZn3", "space_group": "P4/mmm", "property": "relaxed structure and formation energy", "method": {"name": "r²SCAN", "program": "our DFT code", "known_error": "On alloys and other crystals with few anions or none in our tests, it missed measured formation enthalpies by 0.05 eV per atom and volumes by 1.5% on average. Its competing phases and elements may have used any of our builds. Put on one zero, their energies agreed within 0.13 meV per atom in nine of ten, but about one magnetic run in fifty ended in another state."}, "notes": ["A learned potential took the relaxation's first steps, and DFT finished it. No distortion of lower symmetry was looked for, except any that an order of spins or orbitals brings, so the crystal may be unstable against one.", "The values with spin–orbit coupling rest on a further run, with no atom moved. All the others leave it out. In our tests on six compounds, our DFT code and VASP differed by 0.01 eV per atom on average in the coupling's effect on the formation energy.", "The hull is built from a list of measured and predicted phases of these elements, in the same method. Most of those were relaxed by a learned potential and then loosely by DFT, which in a few left the potential's cell as it was.", "In our tests the cohesive energies of 22 transition metals missed by 0.4 eV per atom on average, and a compound carries its elements' errors in proportion.", "The states at the Fermi level are averaged over about 0.1 eV.", "A label such as Zn1 counts that element's sites, in the structure's order.", "The formation energy is relative to fcc Rh, fcc Pt and hcp Zn."], "caution": "Some of these results are doubtful; see the notes after them.", "values": {"formation_energy_eV_per_atom": -0.517, "energy_above_hull_meV_per_atom": 19, "cohesive_energy_eV_per_atom": 4.01, "band_gap_eV": 0.0, "states_at_fermi_level_per_eV_per_atom": 0.33, "unenhanced_sommerfeld_coefficient_mJ_per_K2_per_mol_of_atoms": 0.79, "density_g_per_cm3": 12.22, "volume_Å3_per_atom": 13.53, "magnetic_order": "none", "formation_energy_with_spin_orbit_eV_per_atom": -0.504, "band_gap_with_spin_orbit_eV": 0.0, "states_at_fermi_level_with_spin_orbit_per_eV_per_atom": 0.34, "dimensions_of_bonding": 3, "is_polar": false, "nearest_neighbours_Å": {"Rh–Zn": 2.57, "Pt–Zn": 2.64}, "neighbours": {"Rh": "8 Zn (4 at 2.57 and 4 at 2.59 Å), 5 Rh (1 at 2.96 and 4 at 3.01 Å) and 1 Pt at 3.01 Å", "Pt": "8 Zn at 2.64 Å, 4 Pt at 3.01 Å and 2 Rh at 3.01 Å", "Zn1": "8 Rh at 2.59 Å and 6 Zn (2 at 2.93 and 4 at 3.01 Å)", "Zn2": "4 Rh at 2.57 Å, 4 Pt at 2.64 Å and 5 Zn (1 at 2.93 and 4 at 3.01 Å)"}, "lowest_mixture_of_other_formulas": [{"formula": "Rh3PtZn4", "space_group": "R-3m", "share_of_atoms": 0.667, "formation_energy_eV_per_atom": -0.514, "structure_is_by_analogy": true}, {"formula": "RhPtZn2", "space_group": "Fm-3m", "share_of_atoms": 0.333, "formation_energy_eV_per_atom": -0.58, "structure_is_from": "the Materials Project"}], "energy_above_that_mixture_meV_per_atom": 19}, "structure": {"cell": {"a": 3.006, "c": 8.981}, "sites": [["Rh", "2g", 0, 0, 0.3353], ["Pt", "1a", 0, 0, 0], ["Zn", "1d", 0.5, 0.5, 0.5], ["Zn", "2h", 0.5, 0.5, 0.1742]], "relaxed_in": "r²SCAN", "before_relaxation": {"source": "a calculated one from the Alexandria database", "space_group": "P4/mmm", "cell": {"a": 3.045, "c": 9.074}, "sites": [["Rh", "2g", 0, 0, 0.335], ["Pt", "1a", 0, 0, 0], ["Zn", "1d", 0.5, 0.5, 0.5], ["Zn", "2h", 0.5, 0.5, 0.1743]]}}, "notes_on_the_results": {"notes": ["Another structure of this formula, one from Alexandria in space group P-3m1, lies 19 meV per atom below the crystal. That structure has a formation energy of −0.536 eV per atom and 13.5 Å³ per atom, and is listed with 12 atoms in its primitive cell. On its own mesh of k-points, that structure's gap is zero in r²SCAN.", "No lower state came from starting with parallel spins."]}, "run_times": {"relaxation_and_ground_state": ["The learned potential PET-MAD, first guess at the structure, which DFT may not use (6 atoms): 10 s on 4 vCPUs (AMD EPYC).", "Our DFT code, r²SCAN single point, 5 runs (6 atoms): from 6 s (384 k-points, light settings) to 10 s (1,024 k-points) on 4 vCPUs (AMD EPYC), summing to 41 s.", "Our DFT code, r²SCAN relaxation (6 atoms, 432 k-points, 4 steps): 12 s on 4 vCPUs (AMD EPYC).", "Our DFT code, r²SCAN single point with band energies (6 atoms, 486 k-points, bands at 247 k-points): 15 s on 4 vCPUs (AMD EPYC).", "Our DFT code, r²SCAN single point with density of states (6 atoms, 288 k-points, 2,304-point k-mesh for the density of states): 14 s on 4 vCPUs (AMD EPYC).", "Our DFT code, r²SCAN+SOC single point with density of states (6 atoms, 288 k-points, 2,304-point k-mesh for the density of states): 16 s on 16 vCPUs (AMD EPYC).", "Together these used 10 vCPU-minutes."]}}